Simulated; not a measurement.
{"property": "capture of carriers at a defect's level", "host": "β-Si₃N₄", "formula": "Si3N4", "space_group": "P6_3/m", "defect": "Re on a site of Si", "symbol": "Re_Si", "level": "(-5/-6)", "series": ["Capture at the levels of Re_Si in β-Si₃N₄", "Capture at the (-5/-6) level of Re_Si in β-Si₃N₄, alone and with a neighbouring defect", "Capture at the (-5/-6) level of defects on a site of Si in β-Si₃N₄", "Capture at the (-5/-6) level of Re on a cation's site, in several hosts"], "method": "Every value is calculated by DFT, and not measured, in our plane-wave PAW DFT code. Each is under its method's name: the screened hybrid HSE06; DD-r²SCAN, which is r²SCAN with a share of 1/ε∞ = 0.248 of unscreened exact exchange; the middle-range hybrid HISS; or plain r²SCAN, whose gap is too narrow. The cell has 168 sites, on r²SCAN's lattice, with one mean-value k-point and smooth cutoffs centred on 480 eV (HSE06 and HISS) and 510 eV (DD-r²SCAN and r²SCAN). Each charge's start came from a search of many sites, shapes and spins in r²SCAN and HSE06. HSE06 relaxed those starts. To find two states that a downhill path joins, one charge's structure is then given the other charge and relaxed. Each method relaxed both states at those spins, and followed each along the line through the minima, with closed shells kept unpolarised. Lower electronic states were searched for at both minima's structures, and not at the other points. The points take a looser SCF tolerance than the default, which moved a test's energy by under 0.2 meV. Where the carrier leaves its orbital on the defect, the difference of the two curves is extended as a straight line. Levels have Kumagai and Oba's correction (Phys. Rev. B 89, 195205), and count from that method's own band edges. The ions beyond the cell are added, as a second vibration that a point charge displaces, to the relaxation energies, Huang–Rhys factors, light, barriers and cross-sections. Cross-sections follow Alkauskas, Yan and Van de Walle (Phys. Rev. B 90, 075202), on each method's anharmonic curves. All take HSE06's electron–phonon coupling with the bands within 26 meV of the edge, uncorrected for the cell's charge, and a point charge's Sommerfeld factor at HSE06's harmonic mean mass. That analysis is by our own code. There is no spin–orbit coupling, dispersion term, vibrational entropy or narrowing of the gap by vibrations.", "lab_check": {"result": "This kind missed most of the marks that were set before it was compared with measurements. Only its levels passed. The figures are HSE06's, mostly for Si, Ge and GaN, and no gate oxide or silicon nitride was checked.", "levels": "Passed in HSE06 and DD-r²SCAN, and missed in the other two. 55 of 57 were found, and missed by 0.13 eV on average (10% of the gap), and by up to 0.67. DD-r²SCAN's missed by 0.13, HISS's by 0.18 and r²SCAN's by 0.28. Differences within a host missed by 0.14 eV, which is 90% of their mean size, though those over 0.2 eV had the right sign in 93% of pairs. The only three in oxides (Ga₂O₃ and ZnO) were all about 0.4 eV too shallow (34 to 71% of their depth). HSE06's gaps of GaN and AlN are 8% too narrow, and the other hybrids' 5 to 16% too wide. Oxides' gaps may be further off.", "relaxation_energies": "Missed. 20 were too large by 0.17 eV on average (53% of the measured mean), as an offset and not a factor, and the other hybrids' were larger still. In GaN about 0.07 eV of that comes from how the measured ones are defined. Changes within a host were good to 28%, and those over 0.1 eV had the right sign in 96% of pairs. Ten phonon energies were 37% too low, largely as they leave out the ions beyond the cell.", "light": "Missed. All 16 energies were too low, by 0.45 eV on average (17%; DD-r²SCAN's missed by 12% and HISS's by 11%) and by up to 1.3 in ZnO, though changes over 0.2 eV within a host all had the right sign. Ten widths in GaN were within 11% on average, but their order was unreliable.", "cross_sections": "Missed badly. 30 of 44 got a value. The 16 that release under three times their relaxation energy were off by a median factor of 10, and by up to 10⁵. The other 14 were off by a median factor of about 6,000, and by up to 10¹⁰ or more, nearly all too low, as were all 7 at attractive centres.", "barriers": "Missed. The cross-sections' own had a value for only 11, which missed by 0.02 eV on average, or as much as their size. Of the 16 classical barriers on the curves, 8 were under 0.1 eV, and the rest were 0.12 to 2.3 eV. So a high barrier or a small cross-section here doesn't show that the real capture is slow."}, "known_error": "A random sample, of 69 levels of 25 defects, was repeated in HSE06 in a cell about twice as large, at one k-point. In gaps over 2 eV the levels moved by 0.3% of the gap on average, the relaxation energies by 1.5% of their mean and the barriers by 5% of theirs. In narrower gaps those were 1.3%, 7% and 27%, the last mostly in a few cases. Cross-sections typically moved under twofold, but at worst by over 10⁵ (in Ge). By the later, fuller set of those repeats, about one in nine distances between the minima, and one in seven Huang–Rhys factors, moved by 10% or more. Searching 26 crossings in all coordinates changed their barriers by about 20% of their mean, and lowered 5 by over 0.1 eV. In a small cell, VASP's HSE06 repeated 172 sums of the two relaxation energies to 0.3% of their mean in the wider gaps, and to 0.5% in the narrower. In one more it ended in another electronic state, and was 55% higher. A barrier that rests on an extended curve is rough. Searching 47 defects again, with three times the random moves, found a state that was over 0.1 eV lower at 5 of their 154 stable charges (3%), all in oxides.", "definitions": "Q is the mass-weighted distance along the straight line from the higher charge's minimum (x = 0) to the lower's (x = 1). A charge's relaxation energy is its energy at the other's structure above its own minimum. Its phonon energy is from the cell's curvature along Q about that minimum, and its Huang–Rhys factor counts the phonons in its relaxation. A barrier on the curves is the least classical energy at which the two states meet, with the carrier at its band's edge. Tunnelling or a crossing off the line can make a real activation energy far lower, and a repulsive centre's field adds to it. Marcus's is (released − λ)²/4λ, for the mean relaxation energy λ, where the two are within twofold. A capture is inverted if it releases more than the final charge's relaxation energy. Light's energies are vertical ones, between the level and that band's edge. They're given where they lie in the gap and both charges keep the carrier on the defect, and don't show that it glows. A width is at half height, for a Gaussian. It takes one vibration along the line for all those in the cell, and so is narrower than they would give wherever soft and stiff ones both take part. A cross-section is for direct capture by many phonons alone, into one final structure, and is the coefficient over √(3kT/m), with the density-of-states mass. It leaves out capture through excited or hydrogen-like states, other vibrations, Auger capture and light, so a real one can be far larger. The carrier is taken to be in its band, though many oxides trap holes by themselves. A host's atom between the sites, with an empty site beside it, has sometimes just swung aside by about 1 Å, with its bonds whole. A small v is a vacancy.", "notes_with_values_in_HSE06_unless_they_name_another_method": ["Some of these results are doubtful; see the notes after them."], "band_gap_eV": {"HSE06": 5.77, "DD-r²SCAN": 6.95, "HISS": 6.62, "r²SCAN": 4.99}, "level_above_valence_band_eV": {"HSE06": 5.53, "DD-r²SCAN": 6.21, "HISS": 6.27, "r²SCAN": 4.87}, "distance_between_the_minima_u½Å": {"HSE06": 1.54, "DD-r²SCAN": 1.53, "HISS": 1.5, "r²SCAN": 1.53}, "longest_move_of_an_atom_Å": {"HSE06": 0.09, "DD-r²SCAN": 0.09, "HISS": 0.08, "r²SCAN": 0.09}, "part_of_each_relaxation_energy_from_ions_beyond_the_cell_eV": 0.21, "states": [{"charge": -5, "net_spin_μB": 2, "structure_in_HSE06": "One Si lies between the sites, with 4 N at 1.69 to 1.78 Å. One N lies between the sites, with 2 Si at 1.69 to 1.70 Å and 1 Re at 2.11 Å. One Re lies 0.69 Å from a 4-fold site of Si, with 4 N at 2.11 to 2.16 Å and 2 Si at 2.39 Å. A 3-fold site of N is empty, 3.86 Å from the Si, 2.23 Å from the N and 1.09 Å from the Re. A 4-fold site of Si is empty, 1.17 Å from the Si, 2.86 Å from the N and 4.51 Å from the Re. The two empty sites are 5.00 Å apart. Of the host's other atoms, these have drawn apart: N–Si from 1.73 to 2.68 Å.", "relaxation_energy_eV": {"HSE06": 0.73, "DD-r²SCAN": 0.76, "HISS": 0.76, "r²SCAN": 0.71}, "phonon_energy_meV": {"HSE06": 45, "DD-r²SCAN": 47, "HISS": 47, "r²SCAN": 45}, "Huang_Rhys_factor": {"HSE06": 13.0, "DD-r²SCAN": 13.0, "HISS": 13.0, "r²SCAN": 13.0}}, {"charge": -6, "net_spin_μB": 1, "structure_in_HSE06": "One Si lies between the sites, with 4 N at 1.68 to 1.78 Å. One N lies between the sites, with 2 Si at 1.68 to 1.69 Å and 1 Re at 2.10 Å. One Re lies 0.75 Å from a 4-fold site of Si, with 4 N at 2.10 to 2.26 Å and 2 Si at 2.30 Å. A 3-fold site of N is empty, 3.86 Å from the Si, 2.23 Å from the N and 1.02 Å from the Re. A 4-fold site of Si is empty, 1.16 Å from the Si, 2.84 Å from the N and 4.55 Å from the Re. The two empty sites are 5.00 Å apart. Of the host's other atoms, these have drawn apart: N–Si from 1.73 to 2.75 Å.", "relaxation_energy_eV": {"HSE06": 0.79, "DD-r²SCAN": 0.83, "HISS": 0.83, "r²SCAN": 0.77}, "phonon_energy_meV": {"HSE06": 46, "DD-r²SCAN": 48, "HISS": 49, "r²SCAN": 46}, "Huang_Rhys_factor": {"HSE06": 14.0, "DD-r²SCAN": 14.0, "HISS": 14.0, "r²SCAN": 14.0}}], "electron_capture": {"reaction": "Re_Si(-5) + e⁻ → Re_Si(-6)", "centre": "repulsive", "energy_released_eV": {"HSE06": 0.24, "DD-r²SCAN": 0.74, "HISS": 0.35, "r²SCAN": 0.12}, "barrier_on_the_curves_eV": {"HSE06": 0.09, "DD-r²SCAN": 0.0, "HISS": 0.07}, "Marcus's_barrier_eV": {"HSE06": 0.09, "DD-r²SCAN": 0.0, "HISS": 0.06, "r²SCAN": 0.13}, "absorbed_light_that_frees_the_carrier_eV": {"HSE06": 0.97, "DD-r²SCAN": 1.5, "HISS": 1.12, "r²SCAN": 0.83}, "doubts_on_the_cross_section": "A point charge overstates the repulsion of so heavy or weakly screened a carrier.", "direct_multiphonon_cross_section_at_300_K_cm²": {"HSE06": "under 1e-24", "DD-r²SCAN": "under 1e-24", "HISS": "under 1e-24", "r²SCAN": "under 1e-24"}, "in_HSE06": {"coupling_eV_per_u½Å": 0.02, "coupling_taken_at": "Re_Si(-6)", "Sommerfeld_factor_at_300_K": 3.7e-11}}, "hole_capture": {"reaction": "Re_Si(-6) + h⁺ → Re_Si(-5)", "centre": "attractive", "energy_released_eV": {"HSE06": 5.53, "DD-r²SCAN": 6.21, "HISS": 6.27, "r²SCAN": 4.87}, "barrier_rests_on_an_extended_curve_in": "HSE06 and r²SCAN", "barrier_on_the_curves_eV": {"HSE06": "over 2.5", "DD-r²SCAN": "over 2.5", "HISS": "over 2.5", "r²SCAN": "over 2.5"}, "Marcus's_barrier_eV": {"HSE06": "over 2.5", "DD-r²SCAN": "over 2.5", "HISS": "over 2.5", "r²SCAN": "over 2.5"}, "emitted_light_eV": {"HSE06": 4.79, "DD-r²SCAN": 5.45, "HISS": 5.51, "r²SCAN": 4.16}, "its_width_at_0_K_eV": {"HSE06": 0.5, "DD-r²SCAN": 0.5, "HISS": 0.51, "r²SCAN": 0.49}, "doubts_on_the_cross_section": "In HSE06 the capture releases over three times its relaxation energy, where one vibration gives far too little, and other routes usually take over. An attractive centre often captures much faster through its hydrogen-like states.", "direct_multiphonon_cross_section_at_300_K_cm²": {"HSE06": "under 1e-24", "DD-r²SCAN": "under 1e-24", "HISS": "under 1e-24", "r²SCAN": "under 1e-24"}, "in_HSE06": {"coupling_eV_per_u½Å": 0.032, "coupling_taken_at": "Re_Si(-5)", "Sommerfeld_factor_at_300_K": 120.0}}, "agreement_between_methods": {"the_level_lies": {"in the gap's upper half": "HSE06, DD-r²SCAN, HISS and r²SCAN"}, "the_lower_barrier_on_the_curves_is": {"the electron's": "HSE06, DD-r²SCAN, HISS and r²SCAN"}, "the_electron's_capture_is": {"not inverted": "HSE06, DD-r²SCAN, HISS and r²SCAN"}, "the_hole's_capture_is": {"inverted": "HSE06, DD-r²SCAN, HISS and r²SCAN"}, "range_of_λ_among_the_hybrids_as_percent_of_its_mean": 4}, "atoms_in_HSE06": {"orbital_that_takes_the_carrier": "By Löwdin's projections at x = 0.5 and one k-point, which can make like atoms differ, it has 64% on Re1 (mostly d), and 2% on the half of the atoms that is furthest from the defect.", "bonds_and_near_distances_that_change_most_Å_from_-5_to_-6": ["N8–Re1 2.164 → 2.256", "N7–Re1 2.164 → 2.255", "Si2–Re1 2.389 → 2.300", "Si3–Re1 2.387 → 2.298", "Si5–N9 1.768 → 1.808", "Si6–N10 1.767 → 1.806"], "columns": "atom | place at x = 0, in Å from the defect's middle | move to x = 1, in Å | moments at x = 0 and 1, in μB | Bader charges likewise", "nearest_atoms": ["Si1 | -0.62 1.42 0.00 | 0.02 0.01 0.00 | 0.01 0.01 | 3.17 3.17", "N1 | -0.46 -0.27 0.00 | 0.03 0.02 0.00 | 0.05 0.06 | -2.16 -2.18", "Re1 | 1.27 -1.47 0.00 | -0.04 -0.06 0.00 | 1.41 0.73 | 0.85 0.39", "Si2 | -0.11 -2.73 1.49 | 0.04 0.01 -0.01 | 0.05 0.02 | 2.15 2.12", "Si3 | -0.11 -2.73 -1.49 | 0.04 0.01 0.01 | 0.05 0.02 | 2.15 2.12", "Si4 | -1.89 -1.19 0.00 | 0.06 -0.01 0.00 | 0.01 0.01 | 3.16 3.16", "N2 | 1.03 1.91 0.00 | 0.01 0.04 0.00 | 0.00 0.00 | -2.40 -2.40", "N3 | -1.49 1.94 1.46 | 0.00 0.00 0.00 | 0.00 0.00 | -2.40 -2.40", "N4 | -1.50 1.95 -1.46 | 0.00 0.00 0.00 | 0.00 0.00 | -2.40 -2.40", "N5 | -0.51 4.39 0.00 | -0.01 0.01 0.00 | 0.00 0.00 | -2.31 -2.32", "N6 | 3.26 -2.30 -0.01 | 0.00 0.00 0.00 | 0.05 0.04 | -2.24 -2.26", "N7 | 1.98 -0.23 1.62 | 0.08 0.05 -0.02 | 0.06 0.01 | -2.24 -2.28", "N8 | 1.98 -0.23 -1.63 | 0.08 0.04 0.01 | 0.06 0.01 | -2.24 -2.28", "Si5 | 1.93 -1.24 2.94 | -0.02 -0.01 -0.07 | 0.03 0.01 | 3.19 3.18", "Si6 | 1.93 -1.24 -2.94 | -0.02 -0.01 0.07 | 0.03 0.01 | 3.19 3.18", "N9 | 1.91 -0.29 4.43 | -0.01 -0.01 -0.03 | 0.00 0.00 | -2.41 -2.40", "N10 | 1.91 -0.29 -4.43 | -0.01 -0.01 0.02 | 0.00 0.00 | -2.41 -2.40"]}, "curves_in_HSE06": {"columns": "x | Q in u½Å | the cell's energy in eV above its own minimum, of Re_Si(-5) | of Re_Si(-6). Brackets mark a point that the curve leaves out, as one charge's electrons are changing their state there or before it, and a dash one that wasn't obtained.", "points": ["-2.17 | -3.33 | 2.589 | –", "-1.57 | -2.42 | 1.393 | (3.496)", "-1.02 | -1.57 | 0.597 | 2.251", "-0.50 | -0.76 | 0.142 | 1.272", "0.00 | 0.00 | 0.000 | 0.582", "0.25 | 0.38 | 0.036 | 0.331", "0.50 | 0.77 | 0.140 | 0.149", "0.75 | 1.15 | 0.306 | 0.038", "1.00 | 1.54 | 0.525 | 0.000", "1.48 | 2.28 | 1.105 | 0.145", "1.98 | 3.04 | 1.978 | 0.607", "2.48 | 3.81 | (3.174) | 1.406", "2.99 | 4.60 | (4.761) | 2.606"]}, "host_crystal": {"primitive_cell_Å": ["0.0000 0.0000 -2.9061", "3.8027 -6.5865 0.0000", "-7.6055 0.0000 0.0000"], "supercell_matrix": [[0, 2, 1], [0, 1, -1], [-4, -1, 0]], "nearest_image_Å": 13.2, "means_over_directions_in_r²SCAN": {"optical_permittivity": 4.02, "static_permittivity": 7.75, "mean_longitudinal_optical_phonon_meV": 130}, "masses_of_one_band_and_valley_in_HSE06": {"electron": {"density_of_states": 0.71, "harmonic_mean": 0.47}, "hole": {"density_of_states": 1.0, "harmonic_mean": 0.96}}}, "notes_on_the_results": {"notes_with_values_in_HSE06_unless_they_name_another_method": ["In HSE06, DD-r²SCAN, HISS and r²SCAN the charge correction of Re_Si(-5) is large or fits poorly, so the level is less sure.", "In HSE06, DD-r²SCAN, HISS and r²SCAN the charge correction of Re_Si(-6) is large or fits poorly, so the level is less sure."]}, "run_times": ["HSE06 relaxation and search for lower electronic states in our DFT code, 3 runs (168 atoms): 23 to 38 s each on one H200.", "HSE06 in our DFT code: both charges' relaxations, the points of both curves, and the searches for lower electronic states (168 atoms): 187 s on one H200.", "HSE06 relaxation of the perfect supercell, and band edges in the primitive cell, in our DFT code (168 atoms): 27 s on one H200.", "HSE06 electron–phonon couplings with the band edges in our DFT code (168 atoms): 109 s on one H200.", "DD-r²SCAN in our DFT code: both charges' relaxations, the points of both curves, and the searches for lower electronic states (168 atoms): 267 s on one H200.", "DD-r²SCAN relaxation of the perfect supercell, and band edges in the primitive cell, in our DFT code (168 atoms): 17 s on one H200.", "HISS in our DFT code: both charges' relaxations, the points of both curves, and the searches for lower electronic states (168 atoms): 261 s on one H200.", "HISS relaxation of the perfect supercell, and band edges in the primitive cell, in our DFT code (168 atoms): 37 s on one H200.", "r²SCAN in our DFT code: both charges' relaxations, the points of both curves, and the searches for lower electronic states (168 atoms): 470 s on 32 vCPUs (AMD EPYC).", "r²SCAN relaxation of the perfect supercell, and band edges in the primitive cell, in our DFT code (168 atoms): 12 s on 32 vCPUs (AMD EPYC)."]}